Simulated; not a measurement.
{"series": "Short-range repulsion between Cu and another atom", "what_changes": "the other atom's element", "about": "These values are gathered from the members' own records, and the series may have further members that aren't given here. A pair of members is compared in the methods that have both. The methods disagree on it if two put it in opposite orders, each by more than any stated margin, and it's otherwise too close to tell if one is within that margin. Signs are counted likewise. A percentage is null where the mean size is within the margin. Agreement between methods doesn't show that they're right.", "quantities": [{"quantity": "the closest approach at 10 eV, in Å", "methods_and_checks": [{"for": ["H", "He", "Li", "Be", "B", "C", "N", "O", "F", "Ne", "Na", "Mg", "Al", "Si", "P", "S", "Cl", "Ar", "K", "Ca", "Sc", "Ti", "V", "Cr", "Mn", "Fe", "Co", "Ni", "Cu", "Ga", "Ge", "As", "Se", "Br", "Kr", "Rb", "Sr", "Y", "Zr", "Nb", "Mo", "Ru", "Rh", "Pd", "Ag", "Cd", "In", "Sn", "Sb", "I", "Xe", "Cs", "Ba", "La", "Lu", "Hf", "Ta", "W", "Re", "Os", "Ir", "Pt", "Hg", "Pb", "Bi"], "about": "All-electron calculations in PySCF, spin-unrestricted, with scalar relativity (spin-free X2C), Gaussian nuclei, density fitting and no spin–orbit coupling. The basis is Dyall's uncontracted all-electron triple-zeta one, to which we added even-tempered diffuse functions, and d and f functions in its gaps. It has no counterpoise correction. Of the functionals, r²SCAN is the main one, and only ωB97M-V has a term for dispersion. At each distance r²SCAN searched the spins and the numbers of filled σ, π, δ and φ orbitals, in the like double-zeta basis, with real orbitals and the symmetry C2v. It moved one electron at a time, tried the neighbouring distances' configurations and orbitals, and tried opposite spins on the two atoms. The other methods ranked up to twelve of its configurations within 2 eV of its lowest, in that basis. Its own lowest few and each of theirs were then run in the triple-zeta basis, where each method gives its lowest. They all start from r²SCAN's orbitals, so they can miss a state that it puts higher or lacks, as where Hartree–Fock would part the two spins further, or slide into another of the same symmetry. No solution's stability was tested, so one may be a saddle point, and too high. For each free atom, up to eight within 2 eV were run in every method. A d-block atom was also run from every high-spin filling of its s and d orbitals, and of their hybrids. Under about 100 eV, Hartree–Fock then made a like search of its own for the pair, and gives the lower of its two results. MP2 and CCSD(T) weren't run on that search's states. The turning point of a head-on collision with that energy in the centre-of-mass frame, by interpolating each method's energies. MP2 and CCSD(T) freeze the inner shells of heavy pairs. Hartree–Fock has no correlation, so it's also tallied apart. Pairs of noble gases missed our check against 26 curves of 14 pairs, which were fitted to the scattering of fast beams between 1954 and 1974, and mostly come from one review (Leonas, Sov. Phys. Usp. 15, 266 (1973)). At the middles of those curves, from 0.4 to 78 eV, r²SCAN's closest approach is off by a mean 5.4% (the mark was 5%, the signed mean is +3.7% and the worst 13%), CCSD(T)'s by 5.4% and the ZBL formula's by 9.7%. In its changes between pairs, of a mean 0.61 Å, r²SCAN is off by 21% (the mark was a third), with the right sign in 219 of the 222 over 0.1 Å. Other pairs are unchecked."}, {"for": ["Tc"], "about": "All-electron calculations in PySCF, spin-unrestricted, with scalar relativity (spin-free X2C), Gaussian nuclei, density fitting and no spin–orbit coupling. The basis is Dyall's uncontracted all-electron triple-zeta one, to which we added even-tempered diffuse functions, and d and f functions in its gaps. It has no counterpoise correction. Of the functionals, r²SCAN is the main one, and only ωB97M-V has a term for dispersion. At each distance r²SCAN searched the spins and the numbers of filled σ, π, δ and φ orbitals, in the like double-zeta basis, with real orbitals and the symmetry C2v. It moved one electron at a time, tried the neighbouring distances' configurations and orbitals, and tried opposite spins on the two atoms. The other methods ranked up to twelve of its configurations within 2 eV of its lowest, in that basis. Its own lowest few and each of theirs were then run in the triple-zeta basis, where each method gives its lowest. They all start from r²SCAN's orbitals, so they can miss a state that it puts higher or lacks, as where Hartree–Fock would part the two spins further, or slide into another of the same symmetry. No solution's stability was tested, so one may be a saddle point, and too high. For each free atom, up to eight within 2 eV were run in every method. A d-block atom was also run from every high-spin filling of its s and d orbitals, and of their hybrids. Under about 100 eV, Hartree–Fock then made a like search of its own for the pair, and gives the lower of its two results. MP2 and CCSD(T) weren't run on that search's states. Since r²SCAN doesn't keep Tc's d⁵s², every method, with MP2 and CCSD(T), was also run under about 15 eV from the free atoms' Hartree–Fock orbitals, with Tc in that state and any spins opposed, and gives its lowest result. The turning point of a head-on collision with that energy in the centre-of-mass frame, by interpolating each method's energies. MP2 and CCSD(T) freeze the inner shells of heavy pairs. Hartree–Fock has no correlation, so it's also tallied apart. Pairs of noble gases missed our check against 26 curves of 14 pairs, which were fitted to the scattering of fast beams between 1954 and 1974, and mostly come from one review (Leonas, Sov. Phys. Usp. 15, 266 (1973)). At the middles of those curves, from 0.4 to 78 eV, r²SCAN's closest approach is off by a mean 5.4% (the mark was 5%, the signed mean is +3.7% and the worst 13%), CCSD(T)'s by 5.4% and the ZBL formula's by 9.7%. In its changes between pairs, of a mean 0.61 Å, r²SCAN is off by 21% (the mark was a third), with the right sign in 219 of the 222 over 0.1 Å. Other pairs are unchecked."}], "members": [{"member": "H", "r²SCAN": 0.769, "LDA": 0.762, "PBE0": 0.773, "ωB97M-V": 0.771, "Hartree–Fock": 0.797, "MP2": 0.774, "CCSD(T)": 0.771}, {"member": "He", "r²SCAN": 0.968, "LDA": 0.956, "PBE0": 0.973, "ωB97M-V": 0.975, "Hartree–Fock": 0.995, "MP2": 0.969, "CCSD(T)": 0.974}, {"member": "Li", "r²SCAN": 1.064, "LDA": 1.043, "PBE0": 1.071, "ωB97M-V": 1.067, "Hartree–Fock": 1.113, "MP2": 1.07, "CCSD(T)": 1.065}, {"member": "Be", "r²SCAN": 1.118, "LDA": 1.104, "PBE0": 1.129, "ωB97M-V": 1.134, "Hartree–Fock": 1.169, "MP2": 1.131, "CCSD(T)": 1.134}, {"member": "B", "r²SCAN": 1.107, "LDA": 1.095, "PBE0": 1.119, "ωB97M-V": 1.121, "Hartree–Fock": 1.161, "MP2": 1.116, "CCSD(T)": 1.124}, {"member": "C", "r²SCAN": 1.104, "LDA": 1.09, "PBE0": 1.114, "ωB97M-V": 1.117, "Hartree–Fock": 1.162, "MP2": 1.111, "CCSD(T)": 1.12}, {"member": "N", "r²SCAN": 1.133, "LDA": 1.113, "PBE0": 1.142, "ωB97M-V": 1.144, "Hartree–Fock": 1.219, "MP2": 1.147, "CCSD(T)": 1.15}, {"member": "O", "r²SCAN": 1.131, "LDA": 1.112, "PBE0": 1.14, "ωB97M-V": 1.14, "Hartree–Fock": 1.197, "MP2": 1.138, "CCSD(T)": 1.144}, {"member": "F", "r²SCAN": 1.147, "LDA": 1.13, "PBE0": 1.153, "ωB97M-V": 1.153, "Hartree–Fock": 1.187, "MP2": 1.151, "CCSD(T)": 1.154}, {"member": "Ne", "r²SCAN": 1.282, "LDA": 1.269, "PBE0": 1.29, "ωB97M-V": 1.291, "Hartree–Fock": 1.304, "MP2": 1.326, "CCSD(T)": 1.294}, {"member": "Na", "r²SCAN": 1.326, "LDA": 1.306, "PBE0": 1.333, "ωB97M-V": 1.332, "Hartree–Fock": 1.369, "MP2": 1.334, "CCSD(T)": 1.328}, {"member": "Mg", "r²SCAN": 1.368, "LDA": 1.355, "PBE0": 1.381, "ωB97M-V": 1.386, "Hartree–Fock": 1.413, "MP2": 1.382, "CCSD(T)": 1.38}, {"member": "Al", "r²SCAN": 1.357, "LDA": 1.341, "PBE0": 1.369, "ωB97M-V": 1.369, "Hartree–Fock": 1.404, "MP2": 1.364, "CCSD(T)": 1.365}, {"member": "Si", "r²SCAN": 1.34, "LDA": 1.327, "PBE0": 1.351, "ωB97M-V": 1.354, "Hartree–Fock": 1.387, "MP2": 1.346, "CCSD(T)": 1.352}, {"member": "P", "r²SCAN": 1.341, "LDA": 1.322, "PBE0": 1.351, "ωB97M-V": 1.351, "Hartree–Fock": 1.413, "MP2": 1.347, "CCSD(T)": 1.354}, {"member": "S", "r²SCAN": 1.329, "LDA": 1.311, "PBE0": 1.339, "ωB97M-V": 1.339, "Hartree–Fock": 1.394, "MP2": 1.332, "CCSD(T)": 1.34}, {"member": "Cl", "r²SCAN": 1.329, "LDA": 1.311, "PBE0": 1.337, "ωB97M-V": 1.338, "Hartree–Fock": 1.382, "MP2": 1.328, "CCSD(T)": 1.338}, {"member": "Ar", "r²SCAN": 1.43, "LDA": 1.411, "PBE0": 1.44, "ωB97M-V": 1.445, "Hartree–Fock": 1.485, "MP2": 1.432, "CCSD(T)": 1.444}, {"member": "K", "r²SCAN": 1.426, "LDA": 1.402, "PBE0": 1.44, "ωB97M-V": 1.442, "Hartree–Fock": 1.516, "MP2": 1.431, "CCSD(T)": 1.442}, {"member": "Ca", "r²SCAN": 1.42, "LDA": 1.401, "PBE0": 1.444, "ωB97M-V": 1.454, "Hartree–Fock": 1.528, "MP2": 1.438, "CCSD(T)": 1.455}, {"member": "Sc", "r²SCAN": 1.393, "LDA": 1.372, "PBE0": 1.418, "ωB97M-V": 1.427, "Hartree–Fock": 1.512, "MP2": 1.407, "CCSD(T)": 1.428}, {"member": "Ti", "r²SCAN": 1.391, "LDA": 1.362, "PBE0": 1.41, "ωB97M-V": 1.419, "Hartree–Fock": 1.515, "MP2": 1.404, "CCSD(T)": 1.419}, {"member": "V", "r²SCAN": 1.394, "LDA": 1.363, "PBE0": 1.411, "ωB97M-V": 1.413, "Hartree–Fock": 1.515, "MP2": 1.401, "CCSD(T)": 1.41}, {"member": "Cr", "r²SCAN": 1.417, "LDA": 1.388, "PBE0": 1.438, "ωB97M-V": 1.437, "Hartree–Fock": 1.52, "MP2": 1.436, "CCSD(T)": 1.433}, {"member": "Mn", "r²SCAN": 1.423, "LDA": 1.401, "PBE0": 1.446, "ωB97M-V": 1.456, "Hartree–Fock": 1.523, "MP2": 1.452, "CCSD(T)": 1.454}, {"member": "Fe", "r²SCAN": 1.406, "LDA": 1.381, "PBE0": 1.428, "ωB97M-V": 1.437, "Hartree–Fock": 1.506, "MP2": 1.434, "CCSD(T)": 1.434}, {"member": "Co", "r²SCAN": 1.403, "LDA": 1.371, "PBE0": 1.424, "ωB97M-V": 1.431, "Hartree–Fock": 1.51, "MP2": 1.424, "CCSD(T)": 1.427}, {"member": "Ni", "r²SCAN": 1.393, "LDA": 1.368, "PBE0": 1.409, "ωB97M-V": 1.415, "Hartree–Fock": 1.505, "MP2": 1.411, "CCSD(T)": 1.41}, {"member": "Cu", "r²SCAN": 1.411, "LDA": 1.395, "PBE0": 1.425, "ωB97M-V": 1.427, "Hartree–Fock": 1.474, "MP2": 1.42, "CCSD(T)": 1.42}, {"member": "Ga", "r²SCAN": 1.441, "LDA": 1.423, "PBE0": 1.454, "ωB97M-V": 1.456, "Hartree–Fock": 1.491, "MP2": 1.444, "CCSD(T)": 1.447}, {"member": "Ge", "r²SCAN": 1.433, "LDA": 1.417, "PBE0": 1.445, "ωB97M-V": 1.448, "Hartree–Fock": 1.478, "MP2": 1.436, "CCSD(T)": 1.442}, {"member": "As", "r²SCAN": 1.435, "LDA": 1.417, "PBE0": 1.447, "ωB97M-V": 1.449, "Hartree–Fock": 1.503, "MP2": 1.439, "CCSD(T)": 1.446}, {"member": "Se", "r²SCAN": 1.428, "LDA": 1.41, "PBE0": 1.437, "ωB97M-V": 1.439, "Hartree–Fock": 1.487, "MP2": 1.428, "CCSD(T)": 1.436}, {"member": "Br", "r²SCAN": 1.43, "LDA": 1.412, "PBE0": 1.436, "ωB97M-V": 1.438, "Hartree–Fock": 1.476, "MP2": 1.425, "CCSD(T)": 1.434}, {"member": "Kr", "r²SCAN": 1.529, "LDA": 1.51, "PBE0": 1.537, "ωB97M-V": 1.541, "Hartree–Fock": 1.577, "MP2": 1.527, "CCSD(T)": 1.537}, {"member": "Rb", "r²SCAN": 1.53, "LDA": 1.507, "PBE0": 1.541, "ωB97M-V": 1.542, "Hartree–Fock": 1.609, "MP2": 1.529, "CCSD(T)": 1.538}, {"member": "Sr", "r²SCAN": 1.536, "LDA": 1.519, "PBE0": 1.555, "ωB97M-V": 1.564, "Hartree–Fock": 1.624, "MP2": 1.545, "CCSD(T)": 1.558}, {"member": "Y", "r²SCAN": 1.506, "LDA": 1.487, "PBE0": 1.523, "ωB97M-V": 1.531, "Hartree–Fock": 1.584, "MP2": 1.513, "CCSD(T)": 1.526}, {"member": "Zr", "r²SCAN": 1.5, "LDA": 1.473, "PBE0": 1.51, "ωB97M-V": 1.518, "Hartree–Fock": 1.586, "MP2": 1.504, "CCSD(T)": 1.516}, {"member": "Nb", "r²SCAN": 1.5, "LDA": 1.471, "PBE0": 1.511, "ωB97M-V": 1.511, "Hartree–Fock": 1.601, "MP2": 1.498, "CCSD(T)": 1.508}, {"member": "Mo", "r²SCAN": 1.521, "LDA": 1.491, "PBE0": 1.536, "ωB97M-V": 1.537, "Hartree–Fock": 1.627, "MP2": 1.529, "CCSD(T)": 1.534}, {"member": "Tc", "r²SCAN": 1.514, "LDA": 1.485, "PBE0": 1.528, "ωB97M-V": 1.534, "Hartree–Fock": 1.619, "MP2": 1.53, "CCSD(T)": 1.538}, {"member": "Ru", "r²SCAN": 1.507, "LDA": 1.473, "PBE0": 1.523, "ωB97M-V": 1.521, "Hartree–Fock": 1.607, "MP2": 1.509, "CCSD(T)": 1.521}, {"member": "Rh", "r²SCAN": 1.499, "LDA": 1.468, "PBE0": 1.513, "ωB97M-V": 1.512, "Hartree–Fock": 1.601, "MP2": 1.489, "CCSD(T)": 1.508}, {"member": "Pd", "r²SCAN": 1.514, "LDA": 1.5, "PBE0": 1.531, "ωB97M-V": 1.541, "Hartree–Fock": 1.575, "MP2": 1.545, "CCSD(T)": 1.533}, {"member": "Ag", "r²SCAN": 1.549, "LDA": 1.53, "PBE0": 1.561, "ωB97M-V": 1.564, "Hartree–Fock": 1.609, "MP2": 1.551, "CCSD(T)": 1.557}, {"member": "Cd", "r²SCAN": 1.59, "LDA": 1.576, "PBE0": 1.603, "ωB97M-V": 1.608, "Hartree–Fock": 1.64, "MP2": 1.597, "CCSD(T)": 1.602}, {"member": "In", "r²SCAN": 1.579, "LDA": 1.559, "PBE0": 1.59, "ωB97M-V": 1.593, "Hartree–Fock": 1.63, "MP2": 1.58, "CCSD(T)": 1.585}, {"member": "Sn", "r²SCAN": 1.57, "LDA": 1.551, "PBE0": 1.582, "ωB97M-V": 1.585, "Hartree–Fock": 1.614, "MP2": 1.571, "CCSD(T)": 1.577}, {"member": "Sb", "r²SCAN": 1.567, "LDA": 1.546, "PBE0": 1.577, "ωB97M-V": 1.579, "Hartree–Fock": 1.632, "MP2": 1.57, "CCSD(T)": 1.576}, {"member": "I", "r²SCAN": 1.549, "LDA": 1.53, "PBE0": 1.555, "ωB97M-V": 1.558, "Hartree–Fock": 1.597, "MP2": 1.543, "CCSD(T)": 1.552}, {"member": "Xe", "r²SCAN": 1.634, "LDA": 1.614, "PBE0": 1.643, "ωB97M-V": 1.647, "Hartree–Fock": 1.687, "MP2": 1.629, "CCSD(T)": 1.641}, {"member": "Cs", "r²SCAN": 1.623, "LDA": 1.599, "PBE0": 1.635, "ωB97M-V": 1.636, "Hartree–Fock": 1.709, "MP2": 1.622, "CCSD(T)": 1.632}, {"member": "Ba", "r²SCAN": 1.602, "LDA": 1.587, "PBE0": 1.623, "ωB97M-V": 1.633, "Hartree–Fock": 1.697, "MP2": 1.626, "CCSD(T)": 1.633}, {"member": "La", "r²SCAN": 1.559, "LDA": 1.538, "PBE0": 1.578, "ωB97M-V": 1.582, "Hartree–Fock": 1.658, "MP2": 1.574, "CCSD(T)": 1.586}, {"member": "Lu", "r²SCAN": 1.528, "LDA": 1.511, "PBE0": 1.547, "ωB97M-V": 1.553, "Hartree–Fock": 1.602, "MP2": 1.527, "CCSD(T)": 1.543}, {"member": "Hf", "r²SCAN": 1.528, "LDA": 1.506, "PBE0": 1.545, "ωB97M-V": 1.551, "Hartree–Fock": 1.614, "MP2": 1.519, "CCSD(T)": 1.538}, {"member": "Ta", "r²SCAN": 1.526, "LDA": 1.506, "PBE0": 1.544, "ωB97M-V": 1.553, "Hartree–Fock": 1.622, "MP2": 1.524, "CCSD(T)": 1.542}, {"member": "W", "r²SCAN": 1.537, "LDA": 1.51, "PBE0": 1.553, "ωB97M-V": 1.552, "Hartree–Fock": 1.646, "MP2": 1.531, "CCSD(T)": 1.544}, {"member": "Re", "r²SCAN": 1.555, "LDA": 1.532, "PBE0": 1.576, "ωB97M-V": 1.588, "Hartree–Fock": 1.652, "MP2": 1.581, "CCSD(T)": 1.591}, {"member": "Os", "r²SCAN": 1.543, "LDA": 1.519, "PBE0": 1.561, "ωB97M-V": 1.57, "Hartree–Fock": 1.641, "MP2": 1.566, "CCSD(T)": 1.57}, {"member": "Ir", "r²SCAN": 1.539, "LDA": 1.508, "PBE0": 1.552, "ωB97M-V": 1.557, "Hartree–Fock": 1.633, "MP2": 1.535, "CCSD(T)": 1.552}, {"member": "Pt", "r²SCAN": 1.54, "LDA": 1.52, "PBE0": 1.554, "ωB97M-V": 1.559, "Hartree–Fock": 1.618, "MP2": 1.543, "CCSD(T)": 1.553}, {"member": "Hg", "r²SCAN": 1.637, "LDA": 1.622, "PBE0": 1.65, "ωB97M-V": 1.654, "Hartree–Fock": 1.688, "MP2": 1.643, "CCSD(T)": 1.65}, {"member": "Pb", "r²SCAN": 1.625, "LDA": 1.603, "PBE0": 1.635, "ωB97M-V": 1.638, "Hartree–Fock": 1.669, "MP2": 1.624, "CCSD(T)": 1.631}, {"member": "Bi", "r²SCAN": 1.624, "LDA": 1.601, "PBE0": 1.632, "ωB97M-V": 1.635, "Hartree–Fock": 1.688, "MP2": 1.624, "CCSD(T)": 1.63}], "agreement": {"margin": 0.005, "all methods but Hartree–Fock": {"on_each_member's_sign": {"agree": 66, "disagree": 0}, "on_each_pair's_order": {"agree": 1972, "disagree": 47, "too_close_to_tell": 126}}, "all methods": {"on_each_member's_sign": {"agree": 66, "disagree": 0}, "on_each_pair's_order": {"agree": 1856, "disagree": 168, "too_close_to_tell": 121}}, "LDA against r²SCAN": {"on_each_member's_sign": {"agree": 66, "disagree": 0}, "on_each_pair's_order": {"agree": 2061, "disagree": 2, "too_close_to_tell": 82}, "mean_difference": -0.0205, "mean_absolute_difference_as_percent_of_the_mean_size": 1.4, "mean_absolute_difference_in_changes_between_members_as_percent_of_their_mean_size": 3.5}, "PBE0 against r²SCAN": {"on_each_member's_sign": {"agree": 66, "disagree": 0}, "on_each_pair's_order": {"agree": 2053, "disagree": 5, "too_close_to_tell": 87}, "mean_difference": 0.0132, "mean_absolute_difference_as_percent_of_the_mean_size": 0.9, "mean_absolute_difference_in_changes_between_members_as_percent_of_their_mean_size": 3.1}, "ωB97M-V against r²SCAN": {"on_each_member's_sign": {"agree": 66, "disagree": 0}, "on_each_pair's_order": {"agree": 2032, "disagree": 13, "too_close_to_tell": 100}, "mean_difference": 0.0169, "mean_absolute_difference_as_percent_of_the_mean_size": 1.2, "mean_absolute_difference_in_changes_between_members_as_percent_of_their_mean_size": 4.9}, "MP2 against r²SCAN": {"on_each_member's_sign": {"agree": 66, "disagree": 0}, "on_each_pair's_order": {"agree": 2006, "disagree": 28, "too_close_to_tell": 111}, "mean_difference": 0.00726, "mean_absolute_difference_as_percent_of_the_mean_size": 0.6, "mean_absolute_difference_in_changes_between_members_as_percent_of_their_mean_size": 6.2}, "CCSD(T) against r²SCAN": {"on_each_member's_sign": {"agree": 66, "disagree": 0}, "on_each_pair's_order": {"agree": 2022, "disagree": 22, "too_close_to_tell": 101}, "mean_difference": 0.014, "mean_absolute_difference_as_percent_of_the_mean_size": 1.0, "mean_absolute_difference_in_changes_between_members_as_percent_of_their_mean_size": 5.1}, "Hartree–Fock against r²SCAN": {"on_each_member's_sign": {"agree": 66, "disagree": 0}, "on_each_pair's_order": {"agree": 1899, "disagree": 132, "too_close_to_tell": 114}, "mean_difference": 0.073, "mean_absolute_difference_as_percent_of_the_mean_size": 5.1, "mean_absolute_difference_in_changes_between_members_as_percent_of_their_mean_size": 16.7}}}, {"quantity": "the closest approach at 100 eV, in Å", "methods_and_checks": [{"for": ["H", "He", "Li", "Be", "B", "C", "N", "O", "F", "Ne", "Na", "Mg", "Al", "Si", "P", "S", "Cl", "Ar", "K", "Ca", "Sc", "Ti", "V", "Cr", "Mn", "Fe", "Co", "Ni", "Cu", "Ga", "Ge", "As", "Se", "Br", "Kr", "Rb", "Sr", "Y", "Zr", "Nb", "Mo", "Ru", "Rh", "Pd", "Ag", "Cd", "In", "Sn", "Sb", "I", "Xe", "Cs", "Ba", "La", "Lu", "Hf", "Ta", "W", "Re", "Os", "Ir", "Pt", "Hg", "Pb", "Bi"], "about": "All-electron calculations in PySCF, spin-unrestricted, with scalar relativity (spin-free X2C), Gaussian nuclei, density fitting and no spin–orbit coupling. The basis is Dyall's uncontracted all-electron triple-zeta one, to which we added even-tempered diffuse functions, and d and f functions in its gaps. It has no counterpoise correction. Of the functionals, r²SCAN is the main one, and only ωB97M-V has a term for dispersion. At each distance r²SCAN searched the spins and the numbers of filled σ, π, δ and φ orbitals, in the like double-zeta basis, with real orbitals and the symmetry C2v. It moved one electron at a time, tried the neighbouring distances' configurations and orbitals, and tried opposite spins on the two atoms. The other methods ranked up to twelve of its configurations within 2 eV of its lowest, in that basis. Its own lowest few and each of theirs were then run in the triple-zeta basis, where each method gives its lowest. They all start from r²SCAN's orbitals, so they can miss a state that it puts higher or lacks, as where Hartree–Fock would part the two spins further, or slide into another of the same symmetry. No solution's stability was tested, so one may be a saddle point, and too high. For each free atom, up to eight within 2 eV were run in every method. A d-block atom was also run from every high-spin filling of its s and d orbitals, and of their hybrids. Under about 100 eV, Hartree–Fock then made a like search of its own for the pair, and gives the lower of its two results. MP2 and CCSD(T) weren't run on that search's states. The turning point of a head-on collision with that energy in the centre-of-mass frame, by interpolating each method's energies. MP2 and CCSD(T) freeze the inner shells of heavy pairs. Hartree–Fock has no correlation, so it's also tallied apart. Pairs of noble gases missed our check against 26 curves of 14 pairs, which were fitted to the scattering of fast beams between 1954 and 1974, and mostly come from one review (Leonas, Sov. Phys. Usp. 15, 266 (1973)). At the middles of those curves, from 0.4 to 78 eV, r²SCAN's closest approach is off by a mean 5.4% (the mark was 5%, the signed mean is +3.7% and the worst 13%), CCSD(T)'s by 5.4% and the ZBL formula's by 9.7%. In its changes between pairs, of a mean 0.61 Å, r²SCAN is off by 21% (the mark was a third), with the right sign in 219 of the 222 over 0.1 Å. Other pairs are unchecked."}, {"for": ["Tc"], "about": "All-electron calculations in PySCF, spin-unrestricted, with scalar relativity (spin-free X2C), Gaussian nuclei, density fitting and no spin–orbit coupling. The basis is Dyall's uncontracted all-electron triple-zeta one, to which we added even-tempered diffuse functions, and d and f functions in its gaps. It has no counterpoise correction. Of the functionals, r²SCAN is the main one, and only ωB97M-V has a term for dispersion. At each distance r²SCAN searched the spins and the numbers of filled σ, π, δ and φ orbitals, in the like double-zeta basis, with real orbitals and the symmetry C2v. It moved one electron at a time, tried the neighbouring distances' configurations and orbitals, and tried opposite spins on the two atoms. The other methods ranked up to twelve of its configurations within 2 eV of its lowest, in that basis. Its own lowest few and each of theirs were then run in the triple-zeta basis, where each method gives its lowest. They all start from r²SCAN's orbitals, so they can miss a state that it puts higher or lacks, as where Hartree–Fock would part the two spins further, or slide into another of the same symmetry. No solution's stability was tested, so one may be a saddle point, and too high. For each free atom, up to eight within 2 eV were run in every method. A d-block atom was also run from every high-spin filling of its s and d orbitals, and of their hybrids. Under about 100 eV, Hartree–Fock then made a like search of its own for the pair, and gives the lower of its two results. MP2 and CCSD(T) weren't run on that search's states. Since r²SCAN doesn't keep Tc's d⁵s², every method, with MP2 and CCSD(T), was also run under about 15 eV from the free atoms' Hartree–Fock orbitals, with Tc in that state and any spins opposed, and gives its lowest result. The turning point of a head-on collision with that energy in the centre-of-mass frame, by interpolating each method's energies. MP2 and CCSD(T) freeze the inner shells of heavy pairs. Hartree–Fock has no correlation, so it's also tallied apart. Pairs of noble gases missed our check against 26 curves of 14 pairs, which were fitted to the scattering of fast beams between 1954 and 1974, and mostly come from one review (Leonas, Sov. Phys. Usp. 15, 266 (1973)). At the middles of those curves, from 0.4 to 78 eV, r²SCAN's closest approach is off by a mean 5.4% (the mark was 5%, the signed mean is +3.7% and the worst 13%), CCSD(T)'s by 5.4% and the ZBL formula's by 9.7%. In its changes between pairs, of a mean 0.61 Å, r²SCAN is off by 21% (the mark was a third), with the right sign in 219 of the 222 over 0.1 Å. Other pairs are unchecked."}], "members": [{"member": "H", "r²SCAN": 0.418, "LDA": 0.418, "PBE0": 0.418, "ωB97M-V": 0.418, "Hartree–Fock": 0.419, "MP2": 0.419, "CCSD(T)": 0.418}, {"member": "He", "r²SCAN": 0.535, "LDA": 0.534, "PBE0": 0.535, "ωB97M-V": 0.536, "Hartree–Fock": 0.535, "MP2": 0.537, "CCSD(T)": 0.536}, {"member": "Li", "r²SCAN": 0.617, "LDA": 0.614, "PBE0": 0.617, "ωB97M-V": 0.618, "Hartree–Fock": 0.62, "MP2": 0.619, "CCSD(T)": 0.618}, {"member": "Be", "r²SCAN": 0.664, "LDA": 0.661, "PBE0": 0.665, "ωB97M-V": 0.666, "Hartree–Fock": 0.667, "MP2": 0.666, "CCSD(T)": 0.666}, {"member": "B", "r²SCAN": 0.687, "LDA": 0.684, "PBE0": 0.687, "ωB97M-V": 0.688, "Hartree–Fock": 0.688, "MP2": 0.689, "CCSD(T)": 0.688}, {"member": "C", "r²SCAN": 0.702, "LDA": 0.7, "PBE0": 0.703, "ωB97M-V": 0.704, "Hartree–Fock": 0.703, "MP2": 0.704, "CCSD(T)": 0.703}, {"member": "N", "r²SCAN": 0.726, "LDA": 0.723, "PBE0": 0.727, "ωB97M-V": 0.727, "Hartree–Fock": 0.73, "MP2": 0.728, "CCSD(T)": 0.728}, {"member": "O", "r²SCAN": 0.75, "LDA": 0.746, "PBE0": 0.751, "ωB97M-V": 0.751, "Hartree–Fock": 0.755, "MP2": 0.751, "CCSD(T)": 0.751}, {"member": "F", "r²SCAN": 0.781, "LDA": 0.777, "PBE0": 0.782, "ωB97M-V": 0.782, "Hartree–Fock": 0.787, "MP2": 0.783, "CCSD(T)": 0.783}, {"member": "Ne", "r²SCAN": 0.833, "LDA": 0.829, "PBE0": 0.833, "ωB97M-V": 0.834, "Hartree–Fock": 0.836, "MP2": 0.836, "CCSD(T)": 0.835}, {"member": "Na", "r²SCAN": 0.859, "LDA": 0.855, "PBE0": 0.859, "ωB97M-V": 0.86, "Hartree–Fock": 0.863, "MP2": 0.861, "CCSD(T)": 0.86}, {"member": "Mg", "r²SCAN": 0.874, "LDA": 0.87, "PBE0": 0.875, "ωB97M-V": 0.876, "Hartree–Fock": 0.877, "MP2": 0.876, "CCSD(T)": 0.876}, {"member": "Al", "r²SCAN": 0.878, "LDA": 0.874, "PBE0": 0.878, "ωB97M-V": 0.879, "Hartree–Fock": 0.881, "MP2": 0.879, "CCSD(T)": 0.879}, {"member": "Si", "r²SCAN": 0.879, "LDA": 0.876, "PBE0": 0.88, "ωB97M-V": 0.88, "Hartree–Fock": 0.882, "MP2": 0.88, "CCSD(T)": 0.88}, {"member": "P", "r²SCAN": 0.883, "LDA": 0.879, "PBE0": 0.884, "ωB97M-V": 0.884, "Hartree–Fock": 0.886, "MP2": 0.884, "CCSD(T)": 0.884}, {"member": "S", "r²SCAN": 0.885, "LDA": 0.881, "PBE0": 0.885, "ωB97M-V": 0.886, "Hartree–Fock": 0.888, "MP2": 0.886, "CCSD(T)": 0.885}, {"member": "Cl", "r²SCAN": 0.893, "LDA": 0.889, "PBE0": 0.894, "ωB97M-V": 0.895, "Hartree–Fock": 0.898, "MP2": 0.893, "CCSD(T)": 0.893}, {"member": "Ar", "r²SCAN": 0.917, "LDA": 0.913, "PBE0": 0.918, "ωB97M-V": 0.919, "Hartree–Fock": 0.922, "MP2": 0.919, "CCSD(T)": 0.919}, {"member": "K", "r²SCAN": 0.924, "LDA": 0.919, "PBE0": 0.925, "ωB97M-V": 0.926, "Hartree–Fock": 0.931, "MP2": 0.926, "CCSD(T)": 0.926}, {"member": "Ca", "r²SCAN": 0.928, "LDA": 0.924, "PBE0": 0.93, "ωB97M-V": 0.931, "Hartree–Fock": 0.937, "MP2": 0.932, "CCSD(T)": 0.932}, {"member": "Sc", "r²SCAN": 0.928, "LDA": 0.925, "PBE0": 0.93, "ωB97M-V": 0.932, "Hartree–Fock": 0.937, "MP2": 0.93, "CCSD(T)": 0.932}, {"member": "Ti", "r²SCAN": 0.931, "LDA": 0.926, "PBE0": 0.932, "ωB97M-V": 0.934, "Hartree–Fock": 0.94, "MP2": 0.932, "CCSD(T)": 0.934}, {"member": "V", "r²SCAN": 0.933, "LDA": 0.929, "PBE0": 0.934, "ωB97M-V": 0.935, "Hartree–Fock": 0.942, "MP2": 0.933, "CCSD(T)": 0.935}, {"member": "Cr", "r²SCAN": 0.939, "LDA": 0.935, "PBE0": 0.941, "ωB97M-V": 0.941, "Hartree–Fock": 0.949, "MP2": 0.94, "CCSD(T)": 0.941}, {"member": "Mn", "r²SCAN": 0.942, "LDA": 0.937, "PBE0": 0.944, "ωB97M-V": 0.945, "Hartree–Fock": 0.957, "MP2": 0.943, "CCSD(T)": 0.946}, {"member": "Fe", "r²SCAN": 0.945, "LDA": 0.94, "PBE0": 0.947, "ωB97M-V": 0.949, "Hartree–Fock": 0.96, "MP2": 0.944, "CCSD(T)": 0.949}, {"member": "Co", "r²SCAN": 0.952, "LDA": 0.948, "PBE0": 0.954, "ωB97M-V": 0.956, "Hartree–Fock": 0.963, "MP2": 0.955, "CCSD(T)": 0.956}, {"member": "Ni", "r²SCAN": 0.961, "LDA": 0.958, "PBE0": 0.963, "ωB97M-V": 0.964, "Hartree–Fock": 0.971, "MP2": 0.964, "CCSD(T)": 0.964}, {"member": "Cu", "r²SCAN": 0.973, "LDA": 0.972, "PBE0": 0.975, "ωB97M-V": 0.976, "Hartree–Fock": 0.977, "MP2": 0.978, "CCSD(T)": 0.976}, {"member": "Ga", "r²SCAN": 0.994, "LDA": 0.992, "PBE0": 0.996, "ωB97M-V": 0.997, "Hartree–Fock": 0.998, "MP2": 0.996, "CCSD(T)": 0.996}, {"member": "Ge", "r²SCAN": 0.994, "LDA": 0.991, "PBE0": 0.995, "ωB97M-V": 0.996, "Hartree–Fock": 0.998, "MP2": 0.994, "CCSD(T)": 0.994}, {"member": "As", "r²SCAN": 0.996, "LDA": 0.993, "PBE0": 0.997, "ωB97M-V": 0.998, "Hartree–Fock": 1.0, "MP2": 0.997, "CCSD(T)": 0.996}, {"member": "Se", "r²SCAN": 0.996, "LDA": 0.992, "PBE0": 0.997, "ωB97M-V": 0.997, "Hartree–Fock": 0.999, "MP2": 0.996, "CCSD(T)": 0.996}, {"member": "Br", "r²SCAN": 1.0, "LDA": 0.996, "PBE0": 1.001, "ωB97M-V": 1.002, "Hartree–Fock": 1.004, "MP2": 0.999, "CCSD(T)": 1.0}, {"member": "Kr", "r²SCAN": 1.019, "LDA": 1.015, "PBE0": 1.019, "ωB97M-V": 1.021, "Hartree–Fock": 1.022, "MP2": 1.019, "CCSD(T)": 1.019}, {"member": "Rb", "r²SCAN": 1.024, "LDA": 1.02, "PBE0": 1.024, "ωB97M-V": 1.025, "Hartree–Fock": 1.029, "MP2": 1.023, "CCSD(T)": 1.023}, {"member": "Sr", "r²SCAN": 1.027, "LDA": 1.024, "PBE0": 1.028, "ωB97M-V": 1.03, "Hartree–Fock": 1.033, "MP2": 1.03, "CCSD(T)": 1.029}, {"member": "Y", "r²SCAN": 1.026, "LDA": 1.023, "PBE0": 1.027, "ωB97M-V": 1.028, "Hartree–Fock": 1.031, "MP2": 1.028, "CCSD(T)": 1.027}, {"member": "Zr", "r²SCAN": 1.027, "LDA": 1.023, "PBE0": 1.028, "ωB97M-V": 1.029, "Hartree–Fock": 1.032, "MP2": 1.029, "CCSD(T)": 1.029}, {"member": "Nb", "r²SCAN": 1.03, "LDA": 1.025, "PBE0": 1.03, "ωB97M-V": 1.03, "Hartree–Fock": 1.035, "MP2": 1.031, "CCSD(T)": 1.03}, {"member": "Mo", "r²SCAN": 1.036, "LDA": 1.031, "PBE0": 1.036, "ωB97M-V": 1.036, "Hartree–Fock": 1.043, "MP2": 1.037, "CCSD(T)": 1.037}, {"member": "Tc", "r²SCAN": 1.036, "LDA": 1.031, "PBE0": 1.036, "ωB97M-V": 1.037, "Hartree–Fock": 1.045, "MP2": 1.038, "CCSD(T)": 1.038}, {"member": "Ru", "r²SCAN": 1.04, "LDA": 1.035, "PBE0": 1.041, "ωB97M-V": 1.041, "Hartree–Fock": 1.049, "MP2": 1.041, "CCSD(T)": 1.042}, {"member": "Rh", "r²SCAN": 1.047, "LDA": 1.042, "PBE0": 1.048, "ωB97M-V": 1.049, "Hartree–Fock": 1.057, "MP2": 1.046, "CCSD(T)": 1.048}, {"member": "Pd", "r²SCAN": 1.061, "LDA": 1.057, "PBE0": 1.063, "ωB97M-V": 1.064, "Hartree–Fock": 1.068, "MP2": 1.064, "CCSD(T)": 1.064}, {"member": "Ag", "r²SCAN": 1.081, "LDA": 1.076, "PBE0": 1.083, "ωB97M-V": 1.084, "Hartree–Fock": 1.088, "MP2": 1.084, "CCSD(T)": 1.084}, {"member": "Cd", "r²SCAN": 1.098, "LDA": 1.094, "PBE0": 1.1, "ωB97M-V": 1.101, "Hartree–Fock": 1.105, "MP2": 1.101, "CCSD(T)": 1.101}, {"member": "In", "r²SCAN": 1.1, "LDA": 1.096, "PBE0": 1.102, "ωB97M-V": 1.103, "Hartree–Fock": 1.108, "MP2": 1.103, "CCSD(T)": 1.103}, {"member": "Sn", "r²SCAN": 1.1, "LDA": 1.096, "PBE0": 1.101, "ωB97M-V": 1.102, "Hartree–Fock": 1.106, "MP2": 1.1, "CCSD(T)": 1.101}, {"member": "Sb", "r²SCAN": 1.099, "LDA": 1.095, "PBE0": 1.1, "ωB97M-V": 1.102, "Hartree–Fock": 1.106, "MP2": 1.1, "CCSD(T)": 1.101}, {"member": "I", "r²SCAN": 1.094, "LDA": 1.089, "PBE0": 1.095, "ωB97M-V": 1.096, "Hartree–Fock": 1.101, "MP2": 1.094, "CCSD(T)": 1.095}, {"member": "Xe", "r²SCAN": 1.106, "LDA": 1.101, "PBE0": 1.107, "ωB97M-V": 1.109, "Hartree–Fock": 1.113, "MP2": 1.107, "CCSD(T)": 1.108}, {"member": "Cs", "r²SCAN": 1.103, "LDA": 1.098, "PBE0": 1.105, "ωB97M-V": 1.106, "Hartree–Fock": 1.113, "MP2": 1.105, "CCSD(T)": 1.105}, {"member": "Ba", "r²SCAN": 1.097, "LDA": 1.093, "PBE0": 1.099, "ωB97M-V": 1.101, "Hartree–Fock": 1.109, "MP2": 1.102, "CCSD(T)": 1.102}, {"member": "La", "r²SCAN": 1.086, "LDA": 1.081, "PBE0": 1.088, "ωB97M-V": 1.089, "Hartree–Fock": 1.099, "MP2": 1.089, "CCSD(T)": 1.091}, {"member": "Lu", "r²SCAN": 1.065, "LDA": 1.063, "PBE0": 1.068, "ωB97M-V": 1.069, "Hartree–Fock": 1.071, "MP2": 1.064, "CCSD(T)": 1.066}, {"member": "Hf", "r²SCAN": 1.068, "LDA": 1.066, "PBE0": 1.07, "ωB97M-V": 1.072, "Hartree–Fock": 1.074, "MP2": 1.067, "CCSD(T)": 1.069}, {"member": "Ta", "r²SCAN": 1.071, "LDA": 1.067, "PBE0": 1.072, "ωB97M-V": 1.074, "Hartree–Fock": 1.076, "MP2": 1.069, "CCSD(T)": 1.071}, {"member": "W", "r²SCAN": 1.077, "LDA": 1.073, "PBE0": 1.078, "ωB97M-V": 1.078, "Hartree–Fock": 1.084, "MP2": 1.074, "CCSD(T)": 1.076}, {"member": "Re", "r²SCAN": 1.081, "LDA": 1.076, "PBE0": 1.082, "ωB97M-V": 1.083, "Hartree–Fock": 1.09, "MP2": 1.086, "CCSD(T)": 1.086}, {"member": "Os", "r²SCAN": 1.084, "LDA": 1.079, "PBE0": 1.085, "ωB97M-V": 1.086, "Hartree–Fock": 1.092, "MP2": 1.086, "CCSD(T)": 1.087}, {"member": "Ir", "r²SCAN": 1.089, "LDA": 1.084, "PBE0": 1.09, "ωB97M-V": 1.091, "Hartree–Fock": 1.098, "MP2": 1.09, "CCSD(T)": 1.092}, {"member": "Pt", "r²SCAN": 1.1, "LDA": 1.096, "PBE0": 1.102, "ωB97M-V": 1.103, "Hartree–Fock": 1.108, "MP2": 1.101, "CCSD(T)": 1.102}, {"member": "Hg", "r²SCAN": 1.14, "LDA": 1.136, "PBE0": 1.142, "ωB97M-V": 1.143, "Hartree–Fock": 1.148, "MP2": 1.142, "CCSD(T)": 1.143}, {"member": "Pb", "r²SCAN": 1.147, "LDA": 1.143, "PBE0": 1.148, "ωB97M-V": 1.15, "Hartree–Fock": 1.154, "MP2": 1.147, "CCSD(T)": 1.149}, {"member": "Bi", "r²SCAN": 1.149, "LDA": 1.144, "PBE0": 1.15, "ωB97M-V": 1.151, "Hartree–Fock": 1.156, "MP2": 1.149, "CCSD(T)": 1.15}], "agreement": {"margin": 0.005, "all methods but Hartree–Fock": {"on_each_member's_sign": {"agree": 66, "disagree": 0}, "on_each_pair's_order": {"agree": 2051, "disagree": 0, "too_close_to_tell": 94}}, "all methods": {"on_each_member's_sign": {"agree": 66, "disagree": 0}, "on_each_pair's_order": {"agree": 2049, "disagree": 0, "too_close_to_tell": 96}}, "LDA against r²SCAN": {"on_each_member's_sign": {"agree": 66, "disagree": 0}, "on_each_pair's_order": {"agree": 2059, "disagree": 0, "too_close_to_tell": 86}, "mean_difference": -0.00383, "mean_absolute_difference_as_percent_of_the_mean_size": 0.4, "mean_absolute_difference_in_changes_between_members_as_percent_of_their_mean_size": 0.7}, "PBE0 against r²SCAN": {"on_each_member's_sign": {"agree": 66, "disagree": 0}, "on_each_pair's_order": {"agree": 2064, "disagree": 0, "too_close_to_tell": 81}, "mean_difference": 0.00112, "mean_absolute_difference_as_percent_of_the_mean_size": 0.1, "mean_absolute_difference_in_changes_between_members_as_percent_of_their_mean_size": 0.5}, "ωB97M-V against r²SCAN": {"on_each_member's_sign": {"agree": 66, "disagree": 0}, "on_each_pair's_order": {"agree": 2064, "disagree": 0, "too_close_to_tell": 81}, "mean_difference": 0.00212, "mean_absolute_difference_as_percent_of_the_mean_size": 0.2, "mean_absolute_difference_in_changes_between_members_as_percent_of_their_mean_size": 0.7}, "MP2 against r²SCAN": {"on_each_member's_sign": {"agree": 66, "disagree": 0}, "on_each_pair's_order": {"agree": 2055, "disagree": 0, "too_close_to_tell": 90}, "mean_difference": 0.00136, "mean_absolute_difference_as_percent_of_the_mean_size": 0.2, "mean_absolute_difference_in_changes_between_members_as_percent_of_their_mean_size": 1.1}, "CCSD(T) against r²SCAN": {"on_each_member's_sign": {"agree": 66, "disagree": 0}, "on_each_pair's_order": {"agree": 2061, "disagree": 0, "too_close_to_tell": 84}, "mean_difference": 0.00179, "mean_absolute_difference_as_percent_of_the_mean_size": 0.2, "mean_absolute_difference_in_changes_between_members_as_percent_of_their_mean_size": 1.0}, "Hartree–Fock against r²SCAN": {"on_each_member's_sign": {"agree": 66, "disagree": 0}, "on_each_pair's_order": {"agree": 2061, "disagree": 0, "too_close_to_tell": 84}, "mean_difference": 0.00633, "mean_absolute_difference_as_percent_of_the_mean_size": 0.7, "mean_absolute_difference_in_changes_between_members_as_percent_of_their_mean_size": 2.2}}}, {"quantity": "the closest approach at 100 eV less the ZBL formula's, in % of that", "methods_and_checks": [{"for": ["H", "He", "Li", "Be", "B", "C", "N", "O", "F", "Ne", "Na", "Mg", "Al", "Si", "P", "S", "Cl", "Ar", "K", "Ca", "Sc", "Ti", "V", "Cr", "Mn", "Fe", "Co", "Ni", "Cu", "Ga", "Ge", "As", "Se", "Br", "Kr", "Rb", "Sr", "Y", "Zr", "Nb", "Mo", "Ru", "Rh", "Pd", "Ag", "Cd", "In", "Sn", "Sb", "I", "Xe", "Cs", "Ba", "La", "Lu", "Hf", "Ta", "W", "Re", "Os", "Ir", "Pt", "Hg", "Pb", "Bi"], "about": "All-electron calculations in PySCF, spin-unrestricted, with scalar relativity (spin-free X2C), Gaussian nuclei, density fitting and no spin–orbit coupling. The basis is Dyall's uncontracted all-electron triple-zeta one, to which we added even-tempered diffuse functions, and d and f functions in its gaps. It has no counterpoise correction. Of the functionals, r²SCAN is the main one, and only ωB97M-V has a term for dispersion. At each distance r²SCAN searched the spins and the numbers of filled σ, π, δ and φ orbitals, in the like double-zeta basis, with real orbitals and the symmetry C2v. It moved one electron at a time, tried the neighbouring distances' configurations and orbitals, and tried opposite spins on the two atoms. The other methods ranked up to twelve of its configurations within 2 eV of its lowest, in that basis. Its own lowest few and each of theirs were then run in the triple-zeta basis, where each method gives its lowest. They all start from r²SCAN's orbitals, so they can miss a state that it puts higher or lacks, as where Hartree–Fock would part the two spins further, or slide into another of the same symmetry. No solution's stability was tested, so one may be a saddle point, and too high. For each free atom, up to eight within 2 eV were run in every method. A d-block atom was also run from every high-spin filling of its s and d orbitals, and of their hybrids. Under about 100 eV, Hartree–Fock then made a like search of its own for the pair, and gives the lower of its two results. MP2 and CCSD(T) weren't run on that search's states. The turning point of a head-on collision with that energy in the centre-of-mass frame, by interpolating each method's energies. MP2 and CCSD(T) freeze the inner shells of heavy pairs. Hartree–Fock has no correlation, so it's also tallied apart. Pairs of noble gases missed our check against 26 curves of 14 pairs, which were fitted to the scattering of fast beams between 1954 and 1974, and mostly come from one review (Leonas, Sov. Phys. Usp. 15, 266 (1973)). At the middles of those curves, from 0.4 to 78 eV, r²SCAN's closest approach is off by a mean 5.4% (the mark was 5%, the signed mean is +3.7% and the worst 13%), CCSD(T)'s by 5.4% and the ZBL formula's by 9.7%. In its changes between pairs, of a mean 0.61 Å, r²SCAN is off by 21% (the mark was a third), with the right sign in 219 of the 222 over 0.1 Å. Other pairs are unchecked."}, {"for": ["Tc"], "about": "All-electron calculations in PySCF, spin-unrestricted, with scalar relativity (spin-free X2C), Gaussian nuclei, density fitting and no spin–orbit coupling. The basis is Dyall's uncontracted all-electron triple-zeta one, to which we added even-tempered diffuse functions, and d and f functions in its gaps. It has no counterpoise correction. Of the functionals, r²SCAN is the main one, and only ωB97M-V has a term for dispersion. At each distance r²SCAN searched the spins and the numbers of filled σ, π, δ and φ orbitals, in the like double-zeta basis, with real orbitals and the symmetry C2v. It moved one electron at a time, tried the neighbouring distances' configurations and orbitals, and tried opposite spins on the two atoms. The other methods ranked up to twelve of its configurations within 2 eV of its lowest, in that basis. Its own lowest few and each of theirs were then run in the triple-zeta basis, where each method gives its lowest. They all start from r²SCAN's orbitals, so they can miss a state that it puts higher or lacks, as where Hartree–Fock would part the two spins further, or slide into another of the same symmetry. No solution's stability was tested, so one may be a saddle point, and too high. For each free atom, up to eight within 2 eV were run in every method. A d-block atom was also run from every high-spin filling of its s and d orbitals, and of their hybrids. Under about 100 eV, Hartree–Fock then made a like search of its own for the pair, and gives the lower of its two results. MP2 and CCSD(T) weren't run on that search's states. Since r²SCAN doesn't keep Tc's d⁵s², every method, with MP2 and CCSD(T), was also run under about 15 eV from the free atoms' Hartree–Fock orbitals, with Tc in that state and any spins opposed, and gives its lowest result. The turning point of a head-on collision with that energy in the centre-of-mass frame, by interpolating each method's energies. MP2 and CCSD(T) freeze the inner shells of heavy pairs. Hartree–Fock has no correlation, so it's also tallied apart. Pairs of noble gases missed our check against 26 curves of 14 pairs, which were fitted to the scattering of fast beams between 1954 and 1974, and mostly come from one review (Leonas, Sov. Phys. Usp. 15, 266 (1973)). At the middles of those curves, from 0.4 to 78 eV, r²SCAN's closest approach is off by a mean 5.4% (the mark was 5%, the signed mean is +3.7% and the worst 13%), CCSD(T)'s by 5.4% and the ZBL formula's by 9.7%. In its changes between pairs, of a mean 0.61 Å, r²SCAN is off by 21% (the mark was a third), with the right sign in 219 of the 222 over 0.1 Å. Other pairs are unchecked."}], "members": [{"member": "H", "r²SCAN": -12.6, "LDA": -12.6, "PBE0": -12.6, "ωB97M-V": -12.7, "Hartree–Fock": -12.6, "MP2": -12.4, "CCSD(T)": -12.7}, {"member": "He", "r²SCAN": -10.3, "LDA": -10.5, "PBE0": -10.3, "ωB97M-V": -10.3, "Hartree–Fock": -10.4, "MP2": -10.0, "CCSD(T)": -10.3}, {"member": "Li", "r²SCAN": -7.9, "LDA": -8.4, "PBE0": -7.8, "ωB97M-V": -7.8, "Hartree–Fock": -7.5, "MP2": -7.6, "CCSD(T)": -7.8}, {"member": "Be", "r²SCAN": -8.1, "LDA": -8.5, "PBE0": -8.0, "ωB97M-V": -7.9, "Hartree–Fock": -7.6, "MP2": -7.8, "CCSD(T)": -7.8}, {"member": "B", "r²SCAN": -10.1, "LDA": -10.4, "PBE0": -10.0, "ωB97M-V": -10.0, "Hartree–Fock": -9.9, "MP2": -9.9, "CCSD(T)": -9.9}, {"member": "C", "r²SCAN": -11.9, "LDA": -12.2, "PBE0": -11.9, "ωB97M-V": -11.8, "Hartree–Fock": -11.8, "MP2": -11.7, "CCSD(T)": -11.8}, {"member": "N", "r²SCAN": -12.1, "LDA": -12.4, "PBE0": -12.0, "ωB97M-V": -12.0, "Hartree–Fock": -11.6, "MP2": -11.8, "CCSD(T)": -11.9}, {"member": "O", "r²SCAN": -11.8, "LDA": -12.3, "PBE0": -11.7, "ωB97M-V": -11.7, "Hartree–Fock": -11.2, "MP2": -11.7, "CCSD(T)": -11.7}, {"member": "F", "r²SCAN": -10.4, "LDA": -10.9, "PBE0": -10.4, "ωB97M-V": -10.3, "Hartree–Fock": -9.8, "MP2": -10.2, "CCSD(T)": -10.3}, {"member": "Ne", "r²SCAN": -6.6, "LDA": -7.0, "PBE0": -6.5, "ωB97M-V": -6.4, "Hartree–Fock": -6.2, "MP2": -6.2, "CCSD(T)": -6.3}, {"member": "Na", "r²SCAN": -5.5, "LDA": -5.9, "PBE0": -5.4, "ωB97M-V": -5.3, "Hartree–Fock": -5.1, "MP2": -5.2, "CCSD(T)": -5.3}, {"member": "Mg", "r²SCAN": -5.5, "LDA": -5.8, "PBE0": -5.4, "ωB97M-V": -5.2, "Hartree–Fock": -5.1, "MP2": -5.2, "CCSD(T)": -5.3}, {"member": "Al", "r²SCAN": -6.5, "LDA": -6.8, "PBE0": -6.4, "ωB97M-V": -6.3, "Hartree–Fock": -6.1, "MP2": -6.3, "CCSD(T)": -6.4}, {"member": "Si", "r²SCAN": -7.7, "LDA": -8.0, "PBE0": -7.6, "ωB97M-V": -7.5, "Hartree–Fock": -7.4, "MP2": -7.5, "CCSD(T)": -7.6}, {"member": "P", "r²SCAN": -8.4, "LDA": -8.8, "PBE0": -8.3, "ωB97M-V": -8.3, "Hartree–Fock": -8.0, "MP2": -8.2, "CCSD(T)": -8.3}, {"member": "S", "r²SCAN": -9.3, "LDA": -9.7, "PBE0": -9.2, "ωB97M-V": -9.1, "Hartree–Fock": -8.9, "MP2": -9.2, "CCSD(T)": -9.2}, {"member": "Cl", "r²SCAN": -9.4, "LDA": -9.8, "PBE0": -9.3, "ωB97M-V": -9.2, "Hartree–Fock": -8.9, "MP2": -9.4, "CCSD(T)": -9.4}, {"member": "Ar", "r²SCAN": -7.9, "LDA": -8.3, "PBE0": -7.8, "ωB97M-V": -7.7, "Hartree–Fock": -7.4, "MP2": -7.7, "CCSD(T)": -7.7}, {"member": "K", "r²SCAN": -8.1, "LDA": -8.5, "PBE0": -8.0, "ωB97M-V": -7.9, "Hartree–Fock": -7.3, "MP2": -7.9, "CCSD(T)": -7.9}, {"member": "Ca", "r²SCAN": -8.5, "LDA": -8.8, "PBE0": -8.3, "ωB97M-V": -8.1, "Hartree–Fock": -7.6, "MP2": -8.1, "CCSD(T)": -8.0}, {"member": "Sc", "r²SCAN": -9.2, "LDA": -9.5, "PBE0": -9.0, "ωB97M-V": -8.8, "Hartree–Fock": -8.3, "MP2": -9.0, "CCSD(T)": -8.8}, {"member": "Ti", "r²SCAN": -9.6, "LDA": -10.1, "PBE0": -9.5, "ωB97M-V": -9.3, "Hartree–Fock": -8.8, "MP2": -9.5, "CCSD(T)": -9.3}, {"member": "V", "r²SCAN": -10.1, "LDA": -10.5, "PBE0": -10.0, "ωB97M-V": -9.9, "Hartree–Fock": -9.2, "MP2": -10.1, "CCSD(T)": -9.9}, {"member": "Cr", "r²SCAN": -10.1, "LDA": -10.5, "PBE0": -9.9, "ωB97M-V": -9.9, "Hartree–Fock": -9.1, "MP2": -10.0, "CCSD(T)": -9.9}, {"member": "Mn", "r²SCAN": -10.4, "LDA": -10.9, "PBE0": -10.3, "ωB97M-V": -10.1, "Hartree–Fock": -9.0, "MP2": -10.3, "CCSD(T)": -10.1}, {"member": "Fe", "r²SCAN": -10.6, "LDA": -11.1, "PBE0": -10.5, "ωB97M-V": -10.3, "Hartree–Fock": -9.3, "MP2": -10.7, "CCSD(T)": -10.3}, {"member": "Co", "r²SCAN": -10.5, "LDA": -10.9, "PBE0": -10.3, "ωB97M-V": -10.2, "Hartree–Fock": -9.5, "MP2": -10.3, "CCSD(T)": -10.2}, {"member": "Ni", "r²SCAN": -10.2, "LDA": -10.5, "PBE0": -10.0, "ωB97M-V": -9.9, "Hartree–Fock": -9.3, "MP2": -9.9, "CCSD(T)": -9.9}, {"member": "Cu", "r²SCAN": -9.5, "LDA": -9.7, "PBE0": -9.3, "ωB97M-V": -9.3, "Hartree–Fock": -9.2, "MP2": -9.1, "CCSD(T)": -9.3}, {"member": "Ga", "r²SCAN": -8.5, "LDA": -8.7, "PBE0": -8.3, "ωB97M-V": -8.2, "Hartree–Fock": -8.1, "MP2": -8.4, "CCSD(T)": -8.4}, {"member": "Ge", "r²SCAN": -9.0, "LDA": -9.2, "PBE0": -8.8, "ωB97M-V": -8.7, "Hartree–Fock": -8.6, "MP2": -8.9, "CCSD(T)": -8.9}, {"member": "As", "r²SCAN": -9.2, "LDA": -9.5, "PBE0": -9.1, "ωB97M-V": -9.0, "Hartree–Fock": -8.8, "MP2": -9.1, "CCSD(T)": -9.1}, {"member": "Se", "r²SCAN": -9.6, "LDA": -9.9, "PBE0": -9.5, "ωB97M-V": -9.4, "Hartree–Fock": -9.3, "MP2": -9.6, "CCSD(T)": -9.6}, {"member": "Br", "r²SCAN": -9.6, "LDA": -9.9, "PBE0": -9.5, "ωB97M-V": -9.4, "Hartree–Fock": -9.2, "MP2": -9.6, "CCSD(T)": -9.6}, {"member": "Kr", "r²SCAN": -8.3, "LDA": -8.6, "PBE0": -8.2, "ωB97M-V": -8.1, "Hartree–Fock": -8.0, "MP2": -8.3, "CCSD(T)": -8.2}, {"member": "Rb", "r²SCAN": -8.2, "LDA": -8.5, "PBE0": -8.1, "ωB97M-V": -8.1, "Hartree–Fock": -7.7, "MP2": -8.2, "CCSD(T)": -8.2}, {"member": "Sr", "r²SCAN": -8.2, "LDA": -8.5, "PBE0": -8.1, "ωB97M-V": -8.0, "Hartree–Fock": -7.7, "MP2": -8.0, "CCSD(T)": -8.0}, {"member": "Y", "r²SCAN": -8.6, "LDA": -8.9, "PBE0": -8.5, "ωB97M-V": -8.4, "Hartree–Fock": -8.2, "MP2": -8.5, "CCSD(T)": -8.5}, {"member": "Zr", "r²SCAN": -8.8, "LDA": -9.2, "PBE0": -8.8, "ωB97M-V": -8.7, "Hartree–Fock": -8.4, "MP2": -8.7, "CCSD(T)": -8.7}, {"member": "Nb", "r²SCAN": -8.9, "LDA": -9.3, "PBE0": -8.9, "ωB97M-V": -8.9, "Hartree–Fock": -8.4, "MP2": -8.8, "CCSD(T)": -8.9}, {"member": "Mo", "r²SCAN": -8.7, "LDA": -9.1, "PBE0": -8.7, "ωB97M-V": -8.7, "Hartree–Fock": -8.0, "MP2": -8.5, "CCSD(T)": -8.6}, {"member": "Tc", "r²SCAN": -9.0, "LDA": -9.4, "PBE0": -8.9, "ωB97M-V": -8.9, "Hartree–Fock": -8.2, "MP2": -8.8, "CCSD(T)": -8.8}, {"member": "Ru", "r²SCAN": -8.9, "LDA": -9.4, "PBE0": -8.8, "ωB97M-V": -8.8, "Hartree–Fock": -8.1, "MP2": -8.8, "CCSD(T)": -8.7}, {"member": "Rh", "r²SCAN": -8.6, "LDA": -9.0, "PBE0": -8.4, "ωB97M-V": -8.4, "Hartree–Fock": -7.7, "MP2": -8.6, "CCSD(T)": -8.4}, {"member": "Pd", "r²SCAN": -7.6, "LDA": -7.9, "PBE0": -7.4, "ωB97M-V": -7.3, "Hartree–Fock": -7.0, "MP2": -7.3, "CCSD(T)": -7.3}, {"member": "Ag", "r²SCAN": -6.1, "LDA": -6.5, "PBE0": -6.0, "ωB97M-V": -5.9, "Hartree–Fock": -5.5, "MP2": -5.8, "CCSD(T)": -5.9}, {"member": "Cd", "r²SCAN": -4.9, "LDA": -5.3, "PBE0": -4.8, "ωB97M-V": -4.7, "Hartree–Fock": -4.3, "MP2": -4.7, "CCSD(T)": -4.6}, {"member": "In", "r²SCAN": -5.0, "LDA": -5.3, "PBE0": -4.8, "ωB97M-V": -4.7, "Hartree–Fock": -4.3, "MP2": -4.7, "CCSD(T)": -4.7}, {"member": "Sn", "r²SCAN": -5.3, "LDA": -5.6, "PBE0": -5.2, "ωB97M-V": -5.0, "Hartree–Fock": -4.7, "MP2": -5.2, "CCSD(T)": -5.1}, {"member": "Sb", "r²SCAN": -5.5, "LDA": -5.9, "PBE0": -5.4, "ωB97M-V": -5.4, "Hartree–Fock": -4.9, "MP2": -5.5, "CCSD(T)": -5.4}, {"member": "I", "r²SCAN": -6.5, "LDA": -6.8, "PBE0": -6.4, "ωB97M-V": -6.3, "Hartree–Fock": -5.8, "MP2": -6.4, "CCSD(T)": -6.3}, {"member": "Xe", "r²SCAN": -5.7, "LDA": -6.0, "PBE0": -5.6, "ωB97M-V": -5.4, "Hartree–Fock": -5.1, "MP2": -5.5, "CCSD(T)": -5.5}, {"member": "Cs", "r²SCAN": -6.1, "LDA": -6.5, "PBE0": -6.0, "ωB97M-V": -5.9, "Hartree–Fock": -5.3, "MP2": -6.0, "CCSD(T)": -5.9}, {"member": "Ba", "r²SCAN": -6.8, "LDA": -7.2, "PBE0": -6.6, "ωB97M-V": -6.5, "Hartree–Fock": -5.9, "MP2": -6.4, "CCSD(T)": -6.4}, {"member": "La", "r²SCAN": -8.0, "LDA": -8.4, "PBE0": -7.8, "ωB97M-V": -7.7, "Hartree–Fock": -6.9, "MP2": -7.7, "CCSD(T)": -7.5}, {"member": "Lu", "r²SCAN": -12.1, "LDA": -12.3, "PBE0": -11.9, "ωB97M-V": -11.8, "Hartree–Fock": -11.6, "MP2": -12.1, "CCSD(T)": -12.0}, {"member": "Hf", "r²SCAN": -12.0, "LDA": -12.2, "PBE0": -11.8, "ωB97M-V": -11.7, "Hartree–Fock": -11.5, "MP2": -12.1, "CCSD(T)": -11.9}, {"member": "Ta", "r²SCAN": -11.9, "LDA": -12.2, "PBE0": -11.8, "ωB97M-V": -11.7, "Hartree–Fock": -11.5, "MP2": -12.0, "CCSD(T)": -11.9}, {"member": "W", "r²SCAN": -11.5, "LDA": -11.9, "PBE0": -11.4, "ωB97M-V": -11.4, "Hartree–Fock": -10.9, "MP2": -11.8, "CCSD(T)": -11.6}, {"member": "Re", "r²SCAN": -11.3, "LDA": -11.7, "PBE0": -11.2, "ωB97M-V": -11.1, "Hartree–Fock": -10.6, "MP2": -10.9, "CCSD(T)": -10.9}, {"member": "Os", "r²SCAN": -11.3, "LDA": -11.7, "PBE0": -11.2, "ωB97M-V": -11.1, "Hartree–Fock": -10.6, "MP2": -11.1, "CCSD(T)": -11.0}, {"member": "Ir", "r²SCAN": -10.9, "LDA": -11.4, "PBE0": -10.8, "ωB97M-V": -10.7, "Hartree–Fock": -10.2, "MP2": -10.9, "CCSD(T)": -10.7}, {"member": "Pt", "r²SCAN": -10.2, "LDA": -10.5, "PBE0": -10.0, "ωB97M-V": -10.0, "Hartree–Fock": -9.5, "MP2": -10.1, "CCSD(T)": -10.0}, {"member": "Hg", "r²SCAN": -7.2, "LDA": -7.5, "PBE0": -7.0, "ωB97M-V": -7.0, "Hartree–Fock": -6.5, "MP2": -7.0, "CCSD(T)": -6.9}, {"member": "Pb", "r²SCAN": -6.8, "LDA": -7.2, "PBE0": -6.8, "ωB97M-V": -6.6, "Hartree–Fock": -6.3, "MP2": -6.8, "CCSD(T)": -6.7}, {"member": "Bi", "r²SCAN": -6.8, "LDA": -7.2, "PBE0": -6.7, "ωB97M-V": -6.7, "Hartree–Fock": -6.2, "MP2": -6.8, "CCSD(T)": -6.7}], "agreement": {"margin": 0.5, "all methods but Hartree–Fock": {"on_each_member's_sign": {"agree": 66, "disagree": 0}, "on_each_pair's_order": {"agree": 1758, "disagree": 0, "too_close_to_tell": 387}}, "all methods": {"on_each_member's_sign": {"agree": 66, "disagree": 0}, "on_each_pair's_order": {"agree": 1710, "disagree": 2, "too_close_to_tell": 433}}, "LDA against r²SCAN": {"on_each_member's_sign": {"agree": 66, "disagree": 0}, "on_each_pair's_order": {"agree": 1801, "disagree": 0, "too_close_to_tell": 344}, "mean_difference": -0.352, "mean_absolute_difference_as_percent_of_the_mean_size": 4.0, "mean_absolute_difference_in_changes_between_members_as_percent_of_their_mean_size": 4.2}, "PBE0 against r²SCAN": {"on_each_member's_sign": {"agree": 66, "disagree": 0}, "on_each_pair's_order": {"agree": 1815, "disagree": 0, "too_close_to_tell": 330}, "mean_difference": 0.114, "mean_absolute_difference_as_percent_of_the_mean_size": 1.3, "mean_absolute_difference_in_changes_between_members_as_percent_of_their_mean_size": 2.6}, "ωB97M-V against r²SCAN": {"on_each_member's_sign": {"agree": 66, "disagree": 0}, "on_each_pair's_order": {"agree": 1808, "disagree": 0, "too_close_to_tell": 337}, "mean_difference": 0.195, "mean_absolute_difference_as_percent_of_the_mean_size": 2.3, "mean_absolute_difference_in_changes_between_members_as_percent_of_their_mean_size": 4.4}, "MP2 against r²SCAN": {"on_each_member's_sign": {"agree": 66, "disagree": 0}, "on_each_pair's_order": {"agree": 1799, "disagree": 0, "too_close_to_tell": 346}, "mean_difference": 0.15, "mean_absolute_difference_as_percent_of_the_mean_size": 1.9, "mean_absolute_difference_in_changes_between_members_as_percent_of_their_mean_size": 6.8}, "CCSD(T) against r²SCAN": {"on_each_member's_sign": {"agree": 66, "disagree": 0}, "on_each_pair's_order": {"agree": 1802, "disagree": 0, "too_close_to_tell": 343}, "mean_difference": 0.176, "mean_absolute_difference_as_percent_of_the_mean_size": 2.1, "mean_absolute_difference_in_changes_between_members_as_percent_of_their_mean_size": 6.0}, "Hartree–Fock against r²SCAN": {"on_each_member's_sign": {"agree": 66, "disagree": 0}, "on_each_pair's_order": {"agree": 1758, "disagree": 0, "too_close_to_tell": 387}, "mean_difference": 0.588, "mean_absolute_difference_as_percent_of_the_mean_size": 6.7, "mean_absolute_difference_in_changes_between_members_as_percent_of_their_mean_size": 12.9}}}, {"quantity": "the closest approach at 1000 eV, in Å", "methods_and_checks": [{"for": ["H", "He", "Li", "Be", "B", "C", "N", "O", "F", "Ne", "Na", "Mg", "Al", "Si", "P", "S", "Cl", "Ar", "K", "Ca", "Sc", "Ti", "V", "Cr", "Mn", "Fe", "Co", "Ni", "Cu", "Ga", "Ge", "As", "Se", "Br", "Kr", "Rb", "Sr", "Y", "Zr", "Nb", "Mo", "Ru", "Rh", "Pd", "Ag", "Cd", "In", "Sn", "Sb", "I", "Xe", "Cs", "Ba", "La", "Lu", "Hf", "Ta", "W", "Re", "Os", "Ir", "Pt", "Hg", "Pb", "Bi"], "about": "All-electron calculations in PySCF, spin-unrestricted, with scalar relativity (spin-free X2C), Gaussian nuclei, density fitting and no spin–orbit coupling. The basis is Dyall's uncontracted all-electron triple-zeta one, to which we added even-tempered diffuse functions, and d and f functions in its gaps. It has no counterpoise correction. Of the functionals, r²SCAN is the main one, and only ωB97M-V has a term for dispersion. At each distance r²SCAN searched the spins and the numbers of filled σ, π, δ and φ orbitals, in the like double-zeta basis, with real orbitals and the symmetry C2v. It moved one electron at a time, tried the neighbouring distances' configurations and orbitals, and tried opposite spins on the two atoms. The other methods ranked up to twelve of its configurations within 2 eV of its lowest, in that basis. Its own lowest few and each of theirs were then run in the triple-zeta basis, where each method gives its lowest. They all start from r²SCAN's orbitals, so they can miss a state that it puts higher or lacks, as where Hartree–Fock would part the two spins further, or slide into another of the same symmetry. No solution's stability was tested, so one may be a saddle point, and too high. For each free atom, up to eight within 2 eV were run in every method. A d-block atom was also run from every high-spin filling of its s and d orbitals, and of their hybrids. Under about 100 eV, Hartree–Fock then made a like search of its own for the pair, and gives the lower of its two results. MP2 and CCSD(T) weren't run on that search's states. The turning point of a head-on collision with that energy in the centre-of-mass frame, by interpolating each method's energies. MP2 and CCSD(T) freeze the inner shells of heavy pairs. Hartree–Fock has no correlation, so it's also tallied apart. Pairs of noble gases missed our check against 26 curves of 14 pairs, which were fitted to the scattering of fast beams between 1954 and 1974, and mostly come from one review (Leonas, Sov. Phys. Usp. 15, 266 (1973)). At the middles of those curves, from 0.4 to 78 eV, r²SCAN's closest approach is off by a mean 5.4% (the mark was 5%, the signed mean is +3.7% and the worst 13%), CCSD(T)'s by 5.4% and the ZBL formula's by 9.7%. In its changes between pairs, of a mean 0.61 Å, r²SCAN is off by 21% (the mark was a third), with the right sign in 219 of the 222 over 0.1 Å. Other pairs are unchecked."}, {"for": ["Tc"], "about": "All-electron calculations in PySCF, spin-unrestricted, with scalar relativity (spin-free X2C), Gaussian nuclei, density fitting and no spin–orbit coupling. The basis is Dyall's uncontracted all-electron triple-zeta one, to which we added even-tempered diffuse functions, and d and f functions in its gaps. It has no counterpoise correction. Of the functionals, r²SCAN is the main one, and only ωB97M-V has a term for dispersion. At each distance r²SCAN searched the spins and the numbers of filled σ, π, δ and φ orbitals, in the like double-zeta basis, with real orbitals and the symmetry C2v. It moved one electron at a time, tried the neighbouring distances' configurations and orbitals, and tried opposite spins on the two atoms. The other methods ranked up to twelve of its configurations within 2 eV of its lowest, in that basis. Its own lowest few and each of theirs were then run in the triple-zeta basis, where each method gives its lowest. They all start from r²SCAN's orbitals, so they can miss a state that it puts higher or lacks, as where Hartree–Fock would part the two spins further, or slide into another of the same symmetry. No solution's stability was tested, so one may be a saddle point, and too high. For each free atom, up to eight within 2 eV were run in every method. A d-block atom was also run from every high-spin filling of its s and d orbitals, and of their hybrids. Under about 100 eV, Hartree–Fock then made a like search of its own for the pair, and gives the lower of its two results. MP2 and CCSD(T) weren't run on that search's states. Since r²SCAN doesn't keep Tc's d⁵s², every method, with MP2 and CCSD(T), was also run under about 15 eV from the free atoms' Hartree–Fock orbitals, with Tc in that state and any spins opposed, and gives its lowest result. The turning point of a head-on collision with that energy in the centre-of-mass frame, by interpolating each method's energies. MP2 and CCSD(T) freeze the inner shells of heavy pairs. Hartree–Fock has no correlation, so it's also tallied apart. Pairs of noble gases missed our check against 26 curves of 14 pairs, which were fitted to the scattering of fast beams between 1954 and 1974, and mostly come from one review (Leonas, Sov. Phys. Usp. 15, 266 (1973)). At the middles of those curves, from 0.4 to 78 eV, r²SCAN's closest approach is off by a mean 5.4% (the mark was 5%, the signed mean is +3.7% and the worst 13%), CCSD(T)'s by 5.4% and the ZBL formula's by 9.7%. In its changes between pairs, of a mean 0.61 Å, r²SCAN is off by 21% (the mark was a third), with the right sign in 219 of the 222 over 0.1 Å. Other pairs are unchecked."}], "members": [{"member": "H", "r²SCAN": 0.158, "LDA": 0.158, "PBE0": 0.158, "ωB97M-V": 0.158, "Hartree–Fock": 0.158, "MP2": 0.159, "CCSD(T)": 0.158}, {"member": "He", "r²SCAN": 0.223, "LDA": 0.223, "PBE0": 0.223, "ωB97M-V": 0.223, "Hartree–Fock": 0.223, "MP2": 0.223, "CCSD(T)": 0.223}, {"member": "Li", "r²SCAN": 0.263, "LDA": 0.263, "PBE0": 0.263, "ωB97M-V": 0.263, "Hartree–Fock": 0.263, "MP2": 0.263, "CCSD(T)": 0.263}, {"member": "Be", "r²SCAN": 0.295, "LDA": 0.294, "PBE0": 0.295, "ωB97M-V": 0.295, "Hartree–Fock": 0.294, "MP2": 0.295, "CCSD(T)": 0.294}, {"member": "B", "r²SCAN": 0.322, "LDA": 0.321, "PBE0": 0.322, "ωB97M-V": 0.322, "Hartree–Fock": 0.322, "MP2": 0.322, "CCSD(T)": 0.322}, {"member": "C", "r²SCAN": 0.347, "LDA": 0.347, "PBE0": 0.347, "ωB97M-V": 0.347, "Hartree–Fock": 0.347, "MP2": 0.347, "CCSD(T)": 0.347}, {"member": "N", "r²SCAN": 0.37, "LDA": 0.369, "PBE0": 0.37, "ωB97M-V": 0.37, "Hartree–Fock": 0.37, "MP2": 0.37, "CCSD(T)": 0.37}, {"member": "O", "r²SCAN": 0.386, "LDA": 0.386, "PBE0": 0.386, "ωB97M-V": 0.386, "Hartree–Fock": 0.386, "MP2": 0.386, "CCSD(T)": 0.386}, {"member": "F", "r²SCAN": 0.399, "LDA": 0.398, "PBE0": 0.398, "ωB97M-V": 0.399, "Hartree–Fock": 0.398, "MP2": 0.399, "CCSD(T)": 0.399}, {"member": "Ne", "r²SCAN": 0.412, "LDA": 0.412, "PBE0": 0.412, "ωB97M-V": 0.413, "Hartree–Fock": 0.412, "MP2": 0.413, "CCSD(T)": 0.413}, {"member": "Na", "r²SCAN": 0.426, "LDA": 0.425, "PBE0": 0.426, "ωB97M-V": 0.426, "Hartree–Fock": 0.426, "MP2": 0.426, "CCSD(T)": 0.426}, {"member": "Mg", "r²SCAN": 0.44, "LDA": 0.439, "PBE0": 0.44, "ωB97M-V": 0.44, "Hartree–Fock": 0.44, "MP2": 0.44, "CCSD(T)": 0.44}, {"member": "Al", "r²SCAN": 0.452, "LDA": 0.451, "PBE0": 0.451, "ωB97M-V": 0.452, "Hartree–Fock": 0.452, "MP2": 0.452, "CCSD(T)": 0.452}, {"member": "Si", "r²SCAN": 0.461, "LDA": 0.46, "PBE0": 0.461, "ωB97M-V": 0.461, "Hartree–Fock": 0.462, "MP2": 0.462, "CCSD(T)": 0.461}, {"member": "P", "r²SCAN": 0.47, "LDA": 0.469, "PBE0": 0.47, "ωB97M-V": 0.47, "Hartree–Fock": 0.471, "MP2": 0.471, "CCSD(T)": 0.47}, {"member": "S", "r²SCAN": 0.48, "LDA": 0.479, "PBE0": 0.48, "ωB97M-V": 0.481, "Hartree–Fock": 0.481, "MP2": 0.481, "CCSD(T)": 0.481}, {"member": "Cl", "r²SCAN": 0.491, "LDA": 0.49, "PBE0": 0.491, "ωB97M-V": 0.491, "Hartree–Fock": 0.491, "MP2": 0.491, "CCSD(T)": 0.491}, {"member": "Ar", "r²SCAN": 0.501, "LDA": 0.5, "PBE0": 0.501, "ωB97M-V": 0.501, "Hartree–Fock": 0.501, "MP2": 0.501, "CCSD(T)": 0.501}, {"member": "K", "r²SCAN": 0.507, "LDA": 0.507, "PBE0": 0.507, "ωB97M-V": 0.508, "Hartree–Fock": 0.508, "MP2": 0.508, "CCSD(T)": 0.508}, {"member": "Ca", "r²SCAN": 0.512, "LDA": 0.511, "PBE0": 0.512, "ωB97M-V": 0.512, "Hartree–Fock": 0.512, "MP2": 0.512, "CCSD(T)": 0.512}, {"member": "Sc", "r²SCAN": 0.514, "LDA": 0.513, "PBE0": 0.514, "ωB97M-V": 0.514, "Hartree–Fock": 0.514, "MP2": 0.514, "CCSD(T)": 0.514}, {"member": "Ti", "r²SCAN": 0.516, "LDA": 0.515, "PBE0": 0.516, "ωB97M-V": 0.516, "Hartree–Fock": 0.516, "MP2": 0.516, "CCSD(T)": 0.516}, {"member": "V", "r²SCAN": 0.518, "LDA": 0.517, "PBE0": 0.518, "ωB97M-V": 0.518, "Hartree–Fock": 0.518, "MP2": 0.518, "CCSD(T)": 0.518}, {"member": "Cr", "r²SCAN": 0.52, "LDA": 0.52, "PBE0": 0.52, "ωB97M-V": 0.52, "Hartree–Fock": 0.52, "MP2": 0.52, "CCSD(T)": 0.52}, {"member": "Mn", "r²SCAN": 0.523, "LDA": 0.522, "PBE0": 0.523, "ωB97M-V": 0.523, "Hartree–Fock": 0.523, "MP2": 0.523, "CCSD(T)": 0.523}, {"member": "Fe", "r²SCAN": 0.525, "LDA": 0.524, "PBE0": 0.525, "ωB97M-V": 0.525, "Hartree–Fock": 0.525, "MP2": 0.525, "CCSD(T)": 0.525}, {"member": "Co", "r²SCAN": 0.527, "LDA": 0.527, "PBE0": 0.527, "ωB97M-V": 0.528, "Hartree–Fock": 0.527, "MP2": 0.528, "CCSD(T)": 0.527}, {"member": "Ni", "r²SCAN": 0.531, "LDA": 0.531, "PBE0": 0.531, "ωB97M-V": 0.531, "Hartree–Fock": 0.531}, {"member": "Cu", "r²SCAN": 0.537, "LDA": 0.536, "PBE0": 0.537, "ωB97M-V": 0.537, "Hartree–Fock": 0.536}, {"member": "Ga", "r²SCAN": 0.554, "LDA": 0.553, "PBE0": 0.554, "ωB97M-V": 0.554, "Hartree–Fock": 0.554}, {"member": "Ge", "r²SCAN": 0.562, "LDA": 0.561, "PBE0": 0.562, "ωB97M-V": 0.562, "Hartree–Fock": 0.562, "MP2": 0.562, "CCSD(T)": 0.562}, {"member": "As", "r²SCAN": 0.568, "LDA": 0.567, "PBE0": 0.568, "ωB97M-V": 0.568, "Hartree–Fock": 0.569}, {"member": "Se", "r²SCAN": 0.574, "LDA": 0.573, "PBE0": 0.574, "ωB97M-V": 0.575, "Hartree–Fock": 0.575}, {"member": "Br", "r²SCAN": 0.581, "LDA": 0.58, "PBE0": 0.581, "ωB97M-V": 0.581, "Hartree–Fock": 0.581}, {"member": "Kr", "r²SCAN": 0.588, "LDA": 0.587, "PBE0": 0.588, "ωB97M-V": 0.588, "Hartree–Fock": 0.588, "MP2": 0.589, "CCSD(T)": 0.589}, {"member": "Rb", "r²SCAN": 0.594, "LDA": 0.593, "PBE0": 0.594, "ωB97M-V": 0.594, "Hartree–Fock": 0.594, "MP2": 0.595, "CCSD(T)": 0.595}, {"member": "Sr", "r²SCAN": 0.599, "LDA": 0.598, "PBE0": 0.599, "ωB97M-V": 0.599, "Hartree–Fock": 0.599, "MP2": 0.6, "CCSD(T)": 0.6}, {"member": "Y", "r²SCAN": 0.602, "LDA": 0.601, "PBE0": 0.602, "ωB97M-V": 0.602, "Hartree–Fock": 0.603, "MP2": 0.603, "CCSD(T)": 0.603}, {"member": "Zr", "r²SCAN": 0.603, "LDA": 0.602, "PBE0": 0.603, "ωB97M-V": 0.604, "Hartree–Fock": 0.604, "MP2": 0.604, "CCSD(T)": 0.604}, {"member": "Nb", "r²SCAN": 0.604, "LDA": 0.603, "PBE0": 0.604, "ωB97M-V": 0.604, "Hartree–Fock": 0.605, "MP2": 0.605, "CCSD(T)": 0.604}, {"member": "Mo", "r²SCAN": 0.605, "LDA": 0.604, "PBE0": 0.605, "ωB97M-V": 0.605, "Hartree–Fock": 0.605, "MP2": 0.606, "CCSD(T)": 0.605}, {"member": "Tc", "r²SCAN": 0.606, "LDA": 0.605, "PBE0": 0.606, "ωB97M-V": 0.606, "Hartree–Fock": 0.606, "MP2": 0.606, "CCSD(T)": 0.606}, {"member": "Ru", "r²SCAN": 0.607, "LDA": 0.606, "PBE0": 0.607, "ωB97M-V": 0.607, "Hartree–Fock": 0.607, "MP2": 0.607, "CCSD(T)": 0.607}, {"member": "Rh", "r²SCAN": 0.608, "LDA": 0.607, "PBE0": 0.608, "ωB97M-V": 0.608, "Hartree–Fock": 0.608, "MP2": 0.608, "CCSD(T)": 0.608}, {"member": "Pd", "r²SCAN": 0.61, "LDA": 0.61, "PBE0": 0.61, "ωB97M-V": 0.611, "Hartree–Fock": 0.61}, {"member": "Ag", "r²SCAN": 0.614, "LDA": 0.613, "PBE0": 0.614, "ωB97M-V": 0.614, "Hartree–Fock": 0.614}, {"member": "Cd", "r²SCAN": 0.618, "LDA": 0.617, "PBE0": 0.617, "ωB97M-V": 0.618, "Hartree–Fock": 0.618}, {"member": "In", "r²SCAN": 0.621, "LDA": 0.62, "PBE0": 0.621, "ωB97M-V": 0.621, "Hartree–Fock": 0.621}, {"member": "Sn", "r²SCAN": 0.625, "LDA": 0.624, "PBE0": 0.625, "ωB97M-V": 0.625, "Hartree–Fock": 0.625}, {"member": "Sb", "r²SCAN": 0.628, "LDA": 0.627, "PBE0": 0.628, "ωB97M-V": 0.628, "Hartree–Fock": 0.629}, {"member": "I", "r²SCAN": 0.636, "LDA": 0.635, "PBE0": 0.636, "ωB97M-V": 0.636, "Hartree–Fock": 0.637, "MP2": 0.636, "CCSD(T)": 0.636}, {"member": "Xe", "r²SCAN": 0.64, "LDA": 0.639, "PBE0": 0.64, "ωB97M-V": 0.64, "Hartree–Fock": 0.641}, {"member": "Cs", "r²SCAN": 0.642, "LDA": 0.64, "PBE0": 0.642, "ωB97M-V": 0.642, "Hartree–Fock": 0.643}, {"member": "Ba", "r²SCAN": 0.642, "LDA": 0.641, "PBE0": 0.642, "ωB97M-V": 0.643, "Hartree–Fock": 0.644, "MP2": 0.644, "CCSD(T)": 0.644}, {"member": "La", "r²SCAN": 0.641, "LDA": 0.64, "PBE0": 0.641, "ωB97M-V": 0.642, "Hartree–Fock": 0.643, "MP2": 0.643, "CCSD(T)": 0.643}, {"member": "Lu", "r²SCAN": 0.644, "LDA": 0.643, "PBE0": 0.644, "ωB97M-V": 0.644, "Hartree–Fock": 0.644}, {"member": "Hf", "r²SCAN": 0.646, "LDA": 0.645, "PBE0": 0.646, "ωB97M-V": 0.646, "Hartree–Fock": 0.646}, {"member": "Ta", "r²SCAN": 0.648, "LDA": 0.647, "PBE0": 0.648, "ωB97M-V": 0.648, "Hartree–Fock": 0.648}, {"member": "W", "r²SCAN": 0.65, "LDA": 0.649, "PBE0": 0.65, "ωB97M-V": 0.65, "Hartree–Fock": 0.65}, {"member": "Re", "r²SCAN": 0.652, "LDA": 0.651, "PBE0": 0.652, "ωB97M-V": 0.652, "Hartree–Fock": 0.652}, {"member": "Os", "r²SCAN": 0.653, "LDA": 0.653, "PBE0": 0.653, "ωB97M-V": 0.654, "Hartree–Fock": 0.654}, {"member": "Ir", "r²SCAN": 0.655, "LDA": 0.655, "PBE0": 0.655, "ωB97M-V": 0.656, "Hartree–Fock": 0.656}, {"member": "Pt", "r²SCAN": 0.658, "LDA": 0.657, "PBE0": 0.658, "ωB97M-V": 0.658, "Hartree–Fock": 0.658}, {"member": "Hg", "r²SCAN": 0.666, "LDA": 0.665, "PBE0": 0.666, "ωB97M-V": 0.666, "Hartree–Fock": 0.666}, {"member": "Pb", "r²SCAN": 0.672, "LDA": 0.671, "PBE0": 0.672, "ωB97M-V": 0.672, "Hartree–Fock": 0.673}, {"member": "Bi", "r²SCAN": 0.675, "LDA": 0.674, "PBE0": 0.675, "ωB97M-V": 0.676, "Hartree–Fock": 0.676}], "agreement": {"margin": 0.005, "all methods but Hartree–Fock": {"on_each_member's_sign": {"agree": 66, "disagree": 0}, "on_each_pair's_order": {"agree": 2061, "disagree": 0, "too_close_to_tell": 84}}, "all methods": {"on_each_member's_sign": {"agree": 66, "disagree": 0}, "on_each_pair's_order": {"agree": 2057, "disagree": 0, "too_close_to_tell": 88}}, "LDA against r²SCAN": {"on_each_member's_sign": {"agree": 66, "disagree": 0}, "on_each_pair's_order": {"agree": 2064, "disagree": 0, "too_close_to_tell": 81}, "mean_difference": -0.000818, "mean_absolute_difference_as_percent_of_the_mean_size": 0.2, "mean_absolute_difference_in_changes_between_members_as_percent_of_their_mean_size": 0.3}, "PBE0 against r²SCAN": {"on_each_member's_sign": {"agree": 66, "disagree": 0}, "on_each_pair's_order": {"agree": 2066, "disagree": 0, "too_close_to_tell": 79}, "mean_difference": -4.55e-05, "mean_absolute_difference_as_percent_of_the_mean_size": 0.0, "mean_absolute_difference_in_changes_between_members_as_percent_of_their_mean_size": 0.1}, "ωB97M-V against r²SCAN": {"on_each_member's_sign": {"agree": 66, "disagree": 0}, "on_each_pair's_order": {"agree": 2065, "disagree": 0, "too_close_to_tell": 80}, "mean_difference": 0.000182, "mean_absolute_difference_as_percent_of_the_mean_size": 0.0, "mean_absolute_difference_in_changes_between_members_as_percent_of_their_mean_size": 0.2}, "MP2 against r²SCAN": {"on_each_member's_sign": {"agree": 41, "disagree": 0}, "on_each_pair's_order": {"agree": 779, "disagree": 0, "too_close_to_tell": 41}, "mean_difference": 0.000439, "mean_absolute_difference_as_percent_of_the_mean_size": 0.1, "mean_absolute_difference_in_changes_between_members_as_percent_of_their_mean_size": 0.4}, "CCSD(T) against r²SCAN": {"on_each_member's_sign": {"agree": 41, "disagree": 0}, "on_each_pair's_order": {"agree": 778, "disagree": 0, "too_close_to_tell": 42}, "mean_difference": 0.000268, "mean_absolute_difference_as_percent_of_the_mean_size": 0.1, "mean_absolute_difference_in_changes_between_members_as_percent_of_their_mean_size": 0.4}, "Hartree–Fock against r²SCAN": {"on_each_member's_sign": {"agree": 66, "disagree": 0}, "on_each_pair's_order": {"agree": 2059, "disagree": 0, "too_close_to_tell": 86}, "mean_difference": 0.000273, "mean_absolute_difference_as_percent_of_the_mean_size": 0.1, "mean_absolute_difference_in_changes_between_members_as_percent_of_their_mean_size": 0.5}}}]}